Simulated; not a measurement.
{"formula": "CsCrV2O7", "space_group": "P2/c", "property": "infrared spectrum", "method": {"name": "r²SCAN+U (U = 1 eV on Cr and 1 eV on V), from the harmonic vibrations at Γ and the Born charges, with those charges from Berry phases, and with the electronic permittivity in HSE06", "program": "dft", "known_error": "In our tests of r²SCAN on 200 measured infrared and Raman lines of 41 crystals, half of the frequencies were within 1.6% and nine in ten within 7%, soft ones worst, but no intensity was compared with a measurement; none of those tests was on a magnet."}, "notes": ["In our tests HSE06's electronic permittivity was 5% below the measured one in MnO, and 7 to 25% below PBEsol+U's in four oxides.", "By symmetry, the optical modes are 14Ag + 16Bg, seen in Raman spectra alone; and 16Au + 17Bu, seen in infrared spectra alone.", "Only a few kinds of bond are examined in naming a mode's motion, so it may also stretch others.", "The lines are at their harmonic, transverse frequencies. Stability away from Γ wasn't calculated. Intensities are areas, averaged over directions and for a mole of the formula as it's written. A relative one has the largest as 100, and is null where symmetry forbids the line. Brackets give the direction of the field that is absorbed. Only the main shares of the kinetic energy are given.", "The remaining notes are on the crystal's structure and ground state.", "In our tests on oxides, the gap in r²SCAN with a U missed measured ones by 0.5 eV on average, and was about as often too wide as too narrow.", "r²SCAN+U can choose the wrong magnetic order, or give one to a crystal that really has none."], "caution": "The crystal's structure or ground state is in some doubt; see the notes after the results.", "values": {"infrared_active_lines": 33, "strongest_line_cm-1": 473, "its_intensity_km_per_mol": 1905, "total_intensity_km_per_mol": 9167, "highest_polar_longitudinal_frequency_cm-1": 1037, "lines": [{"frequency_cm-1": 49, "symmetry": "Bg", "relative_intensity": null, "raman_active": true, "kinetic_energy": "Cs 98%"}, {"frequency_cm-1": 63, "symmetry": "Bu (⊥ b)", "relative_intensity": 0, "raman_active": false, "kinetic_energy": "Cs 66%"}, {"frequency_cm-1": 66, "symmetry": "Ag", "relative_intensity": null, "raman_active": true, "kinetic_energy": "Cs 98%"}, {"frequency_cm-1": 78, "symmetry": "Au (∥ b)", "relative_intensity": 1, "raman_active": false, "kinetic_energy": "Cs 65%, O 15%"}, {"frequency_cm-1": 79, "symmetry": "Bu (⊥ b)", "relative_intensity": 4, "raman_active": false, "kinetic_energy": "Cs 66%, O 17%"}, {"frequency_cm-1": 108, "symmetry": "Bg", "relative_intensity": null, "raman_active": true, "kinetic_energy": "Cs 96%"}, {"frequency_cm-1": 127, "symmetry": "Ag", "relative_intensity": null, "raman_active": true, "kinetic_energy": "V 69%, O 31%"}, {"frequency_cm-1": 133, "symmetry": "Au (∥ b)", "relative_intensity": 0, "raman_active": false, "kinetic_energy": "O 62%, Cr 31%"}, {"frequency_cm-1": 146, "symmetry": "Bu (⊥ b)", "relative_intensity": 3, "raman_active": false, "kinetic_energy": "V 52%, O 36%"}, {"frequency_cm-1": 151, "symmetry": "Bg", "relative_intensity": null, "raman_active": true, "kinetic_energy": "O 50%, V 46%"}, {"frequency_cm-1": 171, "symmetry": "Bg", "relative_intensity": null, "raman_active": true, "kinetic_energy": "O 50%, V 49%"}, {"frequency_cm-1": 186, "symmetry": "Bu (⊥ b)", "relative_intensity": 27, "raman_active": false, "kinetic_energy": "V 40%, Cr 36%, O 24%"}, {"frequency_cm-1": 190, "symmetry": "Ag", "relative_intensity": null, "raman_active": true, "kinetic_energy": "V 66%, O 34%"}, {"frequency_cm-1": 203, "symmetry": "Ag", "relative_intensity": null, "raman_active": true, "kinetic_energy": "O 67%, V 32%"}, {"frequency_cm-1": 208, "symmetry": "Au (∥ b)", "relative_intensity": 0, "raman_active": false, "kinetic_energy": "O 47%, V 47%"}, {"frequency_cm-1": 209, "symmetry": "Bg", "relative_intensity": null, "raman_active": true, "kinetic_energy": "O 79%, V 20%"}, {"frequency_cm-1": 221, "symmetry": "Bu (⊥ b)", "relative_intensity": 2, "raman_active": false, "kinetic_energy": "O 56%, Cr 23%, V 21%"}, {"frequency_cm-1": 224, "symmetry": "Au (∥ b)", "relative_intensity": 1, "raman_active": false, "kinetic_energy": "O 81%"}, {"frequency_cm-1": 251, "symmetry": "Bg", "relative_intensity": null, "raman_active": true, "kinetic_energy": "O 92%"}, {"frequency_cm-1": 256, "symmetry": "Ag", "relative_intensity": null, "raman_active": true, "kinetic_energy": "O 80%, V 20%"}, {"frequency_cm-1": 259, "symmetry": "Au (∥ b)", "relative_intensity": 0, "raman_active": false, "kinetic_energy": "O 49%, V 29%, Cr 23%"}, {"frequency_cm-1": 259, "symmetry": "Bu (⊥ b)", "relative_intensity": 30, "raman_active": false, "kinetic_energy": "O 84%"}, {"frequency_cm-1": 276, "symmetry": "Bu (⊥ b)", "relative_intensity": 5, "raman_active": false, "kinetic_energy": "O 74%, Cr 20%"}, {"frequency_cm-1": 278, "symmetry": "Au (∥ b)", "relative_intensity": 0, "raman_active": false, "kinetic_energy": "O 72%, Cr 19%"}, {"frequency_cm-1": 280, "symmetry": "Ag", "relative_intensity": null, "raman_active": true, "kinetic_energy": "O 99%"}, {"frequency_cm-1": 287, "symmetry": "Au (∥ b)", "relative_intensity": 2, "raman_active": false, "kinetic_energy": "O 51%, Cr 38%"}, {"frequency_cm-1": 298, "symmetry": "Bg", "relative_intensity": null, "raman_active": true, "kinetic_energy": "O 84%, V 16%"}, {"frequency_cm-1": 311, "symmetry": "Bu (⊥ b)", "relative_intensity": 0, "raman_active": false, "kinetic_energy": "O 42%, Cr 34%, V 25%"}, {"frequency_cm-1": 314, "symmetry": "Ag", "relative_intensity": null, "raman_active": true, "kinetic_energy": "O 62%, V 38%"}, {"frequency_cm-1": 331, "symmetry": "Bu (⊥ b)", "relative_intensity": 1, "raman_active": false, "kinetic_energy": "Cr 57%, O 35%"}, {"frequency_cm-1": 345, "symmetry": "Bg", "relative_intensity": null, "raman_active": true, "kinetic_energy": "O 68%, V 32%"}, {"frequency_cm-1": 351, "symmetry": "Bu (⊥ b)", "relative_intensity": 24, "raman_active": false, "kinetic_energy": "O 73%, Cr 27%"}, {"frequency_cm-1": 357, "symmetry": "Au (∥ b)", "relative_intensity": 23, "raman_active": false, "kinetic_energy": "O 50%, Cr 42%"}, {"frequency_cm-1": 361, "symmetry": "Ag", "relative_intensity": null, "raman_active": true, "kinetic_energy": "O 91%"}, {"frequency_cm-1": 391, "symmetry": "Au (∥ b)", "relative_intensity": 6, "raman_active": false, "kinetic_energy": "Cr 55%, O 29%, V 15%"}, {"frequency_cm-1": 408, "symmetry": "Bg", "relative_intensity": null, "raman_active": true, "kinetic_energy": "O 94%"}, {"frequency_cm-1": 411, "symmetry": "Bg", "relative_intensity": null, "raman_active": true, "kinetic_energy": "O 52%, V 48%"}, {"frequency_cm-1": 418, "symmetry": "Au (∥ b)", "relative_intensity": 27, "raman_active": false, "kinetic_energy": "O 48%, V 47%"}, {"frequency_cm-1": 429, "symmetry": "Bu (⊥ b)", "relative_intensity": 3, "raman_active": false, "kinetic_energy": "O 96%"}, {"frequency_cm-1": 473, "symmetry": "Bu (⊥ b)", "relative_intensity": 100, "raman_active": false, "kinetic_energy": "O 84%"}, {"frequency_cm-1": 474, "symmetry": "Au (∥ b)", "relative_intensity": 25, "raman_active": false, "kinetic_energy": "O 63%, Cr 26%"}, {"frequency_cm-1": 483, "symmetry": "Ag", "relative_intensity": null, "raman_active": true, "kinetic_energy": "O 97%"}, {"frequency_cm-1": 497, "symmetry": "Bg", "relative_intensity": null, "raman_active": true, "kinetic_energy": "O 96%"}, {"frequency_cm-1": 504, "symmetry": "Ag", "relative_intensity": null, "raman_active": true, "kinetic_energy": "O 94%"}, {"frequency_cm-1": 505, "symmetry": "Bu (⊥ b)", "relative_intensity": 2, "raman_active": false, "kinetic_energy": "O 89%"}, {"frequency_cm-1": 524, "symmetry": "Au (∥ b)", "relative_intensity": 12, "raman_active": false, "kinetic_energy": "O 83%"}, {"frequency_cm-1": 526, "symmetry": "Au (∥ b)", "relative_intensity": 6, "raman_active": false, "kinetic_energy": "O 84%"}, {"frequency_cm-1": 545, "symmetry": "Bg", "relative_intensity": null, "raman_active": true, "kinetic_energy": "O 95%"}, {"frequency_cm-1": 546, "symmetry": "Ag", "relative_intensity": null, "raman_active": true, "kinetic_energy": "O 98%"}, {"frequency_cm-1": 555, "symmetry": "Bg", "relative_intensity": null, "raman_active": true, "kinetic_energy": "O 88%"}, {"frequency_cm-1": 581, "symmetry": "Bu (⊥ b)", "relative_intensity": 11, "raman_active": false, "kinetic_energy": "O 80%"}, {"frequency_cm-1": 609, "symmetry": "Bu (⊥ b)", "relative_intensity": 12, "raman_active": false, "kinetic_energy": "O 87%"}, {"frequency_cm-1": 610, "symmetry": "Ag", "relative_intensity": null, "raman_active": true, "kinetic_energy": "O 91%"}, {"frequency_cm-1": 648, "symmetry": "Au (∥ b)", "relative_intensity": 5, "raman_active": false, "kinetic_energy": "O 87%"}, {"frequency_cm-1": 686, "symmetry": "Bg", "relative_intensity": null, "raman_active": true, "kinetic_energy": "O 95%"}, {"frequency_cm-1": 777, "symmetry": "Bu (⊥ b)", "relative_intensity": 12, "raman_active": false, "kinetic_energy": "O 79%, V 20%", "motion": "stretches V–O"}, {"frequency_cm-1": 801, "symmetry": "Ag", "relative_intensity": null, "raman_active": true, "kinetic_energy": "O 81%, V 19%", "motion": "stretches V–O"}, {"frequency_cm-1": 803, "symmetry": "Au (∥ b)", "relative_intensity": 61, "raman_active": false, "kinetic_energy": "O 77%, V 22%", "motion": "stretches V–O"}, {"frequency_cm-1": 810, "symmetry": "Bg", "relative_intensity": null, "raman_active": true, "kinetic_energy": "O 80%, V 20%", "motion": "stretches V–O"}, {"frequency_cm-1": 976, "symmetry": "Bu (⊥ b)", "relative_intensity": 63, "raman_active": false, "kinetic_energy": "O 75%, V 24%", "motion": "stretches V–O"}, {"frequency_cm-1": 984, "symmetry": "Bg", "relative_intensity": null, "raman_active": true, "kinetic_energy": "O 75%, V 25%", "motion": "stretches V–O"}, {"frequency_cm-1": 986, "symmetry": "Au (∥ b)", "relative_intensity": 10, "raman_active": false, "kinetic_energy": "O 75%, V 25%", "motion": "stretches V–O"}, {"frequency_cm-1": 1035, "symmetry": "Ag", "relative_intensity": null, "raman_active": true, "kinetic_energy": "O 74%, V 26%", "motion": "stretches V–O"}]}, "structure": {"cell": {"a": 8.85, "b": 4.892, "c": 6.888, "beta": 100.51}, "sites": [["Cs", "2e", 0, 0.3826, 0.25], ["Cr", "2b", 0.5, 0.5, 0], ["V", "4g", 0.3402, 0.0044, 0.1257], ["O", "2f", 0.5, 0.7145, 0.25], ["O", "4g", 0.172, 0.1192, 0.6258], ["O", "4g", 0.3083, 0.3208, 0.0244], ["O", "4g", 0.3951, 0.1588, 0.3897]], "relaxed_in": "r²SCAN+U (U = 1 eV on Cr and 1 eV on V)", "starting_structure": "a calculated one from the Materials Project"}, "ground_state": {"method": "r²SCAN+U", "program": "dft", "energy_above_hull_meV_per_atom": 14, "magnetic_order": "ferromagnetic", "kind_of_order_is_decided_in_this_method": false}, "notes_on_the_results": {"notes": ["The Born charges, as means over directions and each element's atoms, are 1.57 for Cs, 3.06 for Cr, 4.29 for V and −1.89 for O. A line's dipole needn't follow from the mean Born charges, since their principal values run from 1.21 to 2.05 for Cs, from 1.59 to 4.66 for Cr, from 2.98 to 5.59 for V and from −3.84 to −0.66 for O.", "The remaining notes are on the crystal's structure and ground state.", "The magnetic order is undecided, since the lowest states are too close to rank with confidence."]}, "run_times": {"this_property": ["r²SCAN+U finite-difference Γ-point phonons with their ground state (22 atoms, 48 k-points, spin-polarised): 7.7 min on 16 vCPUs (AMD EPYC).", "r²SCAN+U single point with Berry-phase polarisation, 34 runs (22 atoms, 120 k-points, spin-polarised): 20 to 51 s each on 16 vCPUs (AMD EPYC), summing to 24 min.", "HSE06 single point (22 atoms, 18 k-points, spin-polarised): 34 s on 16 vCPUs (AMD EPYC).", "HSE06 DFPT permittivity and Born charges with their ground state (22 atoms, 18 k-points, further k-points of its own for the field's response, spin-polarised): 4.8 min on 32 vCPUs (AMD EPYC).", "Together these used 11 vCPU-hours."]}}